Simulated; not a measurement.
{"formula": "Fe2GeO4", "space_group": "R3m", "property": "relaxed structure and ground state", "method": {"name": "PBE", "program": "VASP 6.6.1", "in_general": "The crystal is relaxed with density functional theory in VASP, a plane-wave PAW code, using PBE, a GGA functional, with spin. DFT starts from a learned potential's guess (PET-MAD or PET-OMat) where that lies near the starting structure, and from the starting structure too where the guess goes far. A few collinear magnetic orders are tried wherever a moment survives, and the relaxation keeps the starting symmetry unless such an order lowers it. All this is at 0 K, for perfectly ordered crystals, without zero-point energy, spin–orbit coupling, a Hubbard U or long-range dispersion forces. VASP gives the energies, forces and stresses, and our own optimiser moves the atoms and the cell, with the stress corrected for the finite cutoff.", "caveats": ["The ground state's runs didn't search the filling of the open d or f shell, so a state of lower energy, perhaps with a gap, may have been missed."]}, "notes": ["The Fe ions lie on a symmetry axis with their d level partly filled, and no run started from a Jahn–Teller distortion that alternates from ion to ion. So PBE could have missed a gap that needs such a distortion, or an order of the orbitals or charges."], "structure": {"cell": {"a": 6.021, "c": 14.412}, "sites": [["Fe", "3a", 0, 0, 0], ["Fe", "9b", 0.165, 0.835, 0.8549], ["Ge", "3a", 0, 0, 0.3969], ["Ge", "3a", 0, 0, 0.645], ["O", "3a", 0, 0, 0.2701], ["O", "3a", 0, 0, 0.7695], ["O", "9b", 0.1592, 0.8408, 0.5995], ["O", "9b", 0.1664, 0.8336, 0.0988]], "relaxed_in": "PBE", "starting_structure": "a measured one from the Crystallography Open Database", "before_relaxation": {"space_group": "Fd-3m", "origin_choice": 2, "cell": {"a": 8.413}, "sites": [["Fe", "16c", 0, 0, 0], ["Ge", "8b", 0.375, 0.375, 0.375], ["O", "32e", 0.2534, 0.2534, 0.2534]]}}, "values": {"volume_Å3_per_atom": 10.77, "density_g_per_cm3": 5.47, "formation_energy_eV_per_atom": -1.231, "band_gap_eV": 0.0, "magnetic_order": "antiferromagnetic", "net_spin_moment_μB_per_formula_unit": 0.0, "largest_atomic_spin_moment_μB": 3.38}, "measured": ["The calculation began from the structure of COD 9009520 (Welch et al., Mineralogical Magazine, 2001, doi:10.1180/002646101300119529)."], "notes_on_the_results": {"notes": ["Relaxed Fe₂GeO₄: space group R3m, 14 atoms in the primitive cell, 10.77 Å³ per atom, 5.47 g/cm³", "The crystal began in space group Fd-3m with 14 atoms in the primitive cell, and lost some of that symmetry.", "Neighbours: Fe1 has 6 O (3 at 2.06 and 3 at 2.24 Å) and 3 Fe at 2.71 Å [FeO₆ octahedron, angles 84 to 100°]. Fe2 has 6 O (2 at 2.10, 2 at 2.12 and 2 at 2.17 Å) and 1 Fe at 2.71 Å [FeO₆ octahedron, angles 88 to 97°]. Ge1 has 4 O (3 at 1.81 and 1 at 1.83 Å) [GeO₄ tetrahedron, angles 106 to 113°]. Ge2 has 4 O (3 at 1.78 and 1 at 1.79 Å) [GeO₄ tetrahedron]. O1, O2, O3 and O4 have 1 Ge at 1.78 to 1.83 Å and 3 Fe at 2.06 to 2.24 Å. The shortest Fe–Ge distance is 3.48 Å and Ge–Ge 3.58 Å.", "Formation energy: −1.231 eV per atom, from ferromagnetic bcc Fe (space group Im-3m), Ge (space group Fd-3m) and O₂ molecules.", "Magnetism: undecided, since the lowest states are too close to rank with confidence. One has a net moment of 8.0 μB per formula unit, and the results here are for another, which is antiferromagnetic, with no net moment. Spins are parallel out to 3.04 Å, and opposed in all of the Fe1–Fe2 pairs at 3.23 Å. The spins form (001) layers 2.1 to 2.7 Å apart, two up and two down. In the usual cubic axes of the undistorted crystal, they are (111) layers. The moments within atomic spheres, whose radii are about 0.4 of each atom's shortest bond and so grow with it, are Fe2 ±3.38, Fe1 ±3.29, O3 ±0.14, O4 ±0.05, O2 ±0.13, O1 ±0.13 μB.", "This is the lowest state found from six collinear starts. On the structure relaxed from parallel spins, rougher runs with fewer k-points give the states these energies in meV per Fe, by the share of Fe–Fe pairs that are opposed: parallel, 0; this order (1/4 at 2.99 Å and half at 5.18 Å), +45; 1/3 at 2.99 Å and 2/3 at 5.18 Å, +59; 2/3 at 2.99 Å and 1/3 at 5.18 Å, +104. With each relaxed and with the full k-points, this state lies 2.5 meV per Fe below parallel spins. The list leaves out further states, from +137 up.", "This order ends lower than in the list, after a relaxation that strains the crystal by up to 1.6% and shifts atoms by up to 0.25 Å.", "Band gap (PBE): none, so it is a metal. The density of states at the Fermi level, averaged over about 0.1 eV, is 0.35 per eV per atom."]}, "run_times": {"this_calculation": ["VASP, PBE single point, 8 runs (14 atoms): from 23 s (5×5×5 k-mesh, light settings) to 3.5 min (8×8×8 k-mesh, spin-polarised) on 16 vCPUs, summing to 12 min.", "VASP, PBE single point, 5 runs (28 atoms, spin-polarised): from 1.8 min (64 k-points, light settings) to 8.1 min (256 k-points) on 32 vCPUs, summing to 20 min.", "The learned potential PET-OMat, finite-difference Hessian to precondition DFT's relaxation, 4 runs: from 8 s (14 atoms) to 9 s (28 atoms) on 4 vCPUs (Intel Xeon), summing to 34 s.", "VASP, PBE relaxation, 2 runs (14 atoms, 5×5×5 k-mesh): 3.0 min (6 steps) and 3.5 min (spin-polarised, 3 steps) on 16 vCPUs.", "VASP, PBE relaxation, 2 runs (28 atoms, 64 k-points, spin-polarised): 24 min (7 steps) and 35 min (12 steps) on 32 vCPUs.", "VASP, PBE single point with band energies (28 atoms, 256 k-points, bands at 48 k-points, spin-polarised): 17 min on 32 vCPUs (AMD EPYC).", "Together these used 56 vCPU-hours."]}}